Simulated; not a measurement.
{"material": "Fd-3m SrPd₂(110) on Fm-3m HgPo(110)", "family": "joints between two conductors", "design": {"substrate": "HgPo", "film": "SrPd2", "fit": 1}, "method": "One abrupt interface between two stoichiometric slabs in vacuum, at 0 K, with the film strained to the substrate. Indices are on the axes of each space group's standard setting. Each crystal was relaxed beforehand in r²SCAN+rVV10 in VASP. The learned potential PET-MAD ranked its faces and endings, and with D3 chose the arrangement, and but for magnetic metals and some other magnets set the film's thinning and inner displacements and each slab's far face, which DFT holds as they are. r²SCAN+rVV10 in our DFT code (PAW, 480 eV, dipole correction) relaxed up to 6 Å on each side of the interface, and the same atoms of each slab alone, for up to three pairs of endings. The values are those of the pair with the highest work of separation less the cost of its two cuts, which is the potential's less what the bare slabs gain in DFT. That pair's bare substrate is then looked up in a table, made once beforehand, of the slabs that this library's calculations relaxed for the same cut of that face. The lowest in the same cell and on the same k-mesh is taken, unless one on another mesh, or in a smaller cell that tiles this one, is clearly lower. Any with more paired anions is passed over. The table's slab is run as it stands, in this cell and on this k-mesh, and here it's 0.08 J/m² lower than the search's own. So the work of separation, the substrate's bare levels and the contact potential are that slab's. The bare film is the search's own, and may not be its lowest.", "check_against_measurements": {"summary": "The works were compared with published values for 30 pairs. The 6 pairs of solid elements, whose values rest on estimated surface energies, were 0.27 J/m² off (root mean square), but the 24 of a metal on a carbide, nitride or boride, mostly measured as liquid drops and then raised by 28% (the median by which the solid metals' calculated surface energies exceed their liquids' measured surface tensions), were 1.3 J/m² too high on average, and their differences hardly beat predicting none (1.15 against 1.26 J/m²). The work functions of 41 faces, nearly all of elements, were 0.31 eV off, and 0.11 eV too low on average. Works between other compounds, and the distance, are unchecked. About a fifth of the library was added after this comparison: most of its magnets, ordered alloys and semimetals, every crystal of over 24 atoms, and those with Pr, Nd or a noble gas.", "properties": {"work of separation": {"bar": "missed, with an error in a change of 1.18 J/m², against a bar of 0.45 and 1.44 for predicting no change", "least_change_taken_as_resolved": "1.45 J/m²"}, "contact potential": {"bar": "missed, with an error in a change of 0.41 eV, against a bar of 0.30 and 0.82 for predicting no change", "least_change_taken_as_resolved": "0.45 eV"}}}, "warnings": ["Nothing tests how far the two crystals would react in time, or whether this interface could be grown. Other faces, endings or oxygen contents can give very different values."], "caution": "Some of these results are doubtful; see the notes after them.", "substrate": {"formula": "HgPo", "space_group": "Fm-3m", "lattice_lengths_A": [6.222, 6.222, 6.222], "face": "(110)", "cells_in_the_ending": 1, "outer_planes_before_relaxing": "HgPo, HgPo at 2.2 Å", "on_the_relaxed_bare_face": "each element's outermost atom lies at a depth of 0.0 Å for Po and 1.7 Å for Hg", "bare_work_function_eV": 4.41}, "film": {"formula": "SrPd2", "space_group": "Fd-3m", "lattice_lengths_A": [7.834, 7.834, 7.834], "face": "(110)", "cells_in_the_ending": 1, "outer_planes_before_relaxing": "Sr₂Pd₂, Pd₂ at 1.4 Å, Sr₂Pd₂ at 2.8 Å", "on_the_relaxed_bare_face": "each element's outermost atom lies at a depth of 0.0 Å for Sr and 0.4 Å for Pd", "note": "The lattice lengths are the unstrained crystal's, and the bare levels the strained film's.", "bare_work_function_eV": 2.85}, "fit": "2 cells of SrPd₂(110) on 3 of HgPo(110), with [001] along [1-1-2], in 82.1 Å² and 96 atoms; the film is strained by −2.7% and −2.7% in the plane and +3.1% along its normal", "values": {"work_of_separation_J_per_m2": 1.99, "shortest_distance_across_A": 2.72, "contact_potential_eV": -1.56}, "standard_errors": {}, "definitions": {"work_of_separation_J_per_m2": "The energy to part the interface into two relaxed slabs, with the film still strained.", "shortest_distance_across_A": "The shortest distance between an atom of the substrate and one of the film.", "contact_potential_eV": "The film's work function less the substrate's, on the bare faces that join."}, "search": ["the learned potential PET-MAD, with D3's dispersion, relaxed 30 placings of 3 pairs of endings, and has a work of separation of 2.02 J/m² for this one, against its own bare slabs", "HgPo ends, before relaxing and in one cell of its face, in HgPo, HgPo at 2.2 Å", "SrPd₂ ends, before relaxing and in one cell of its face, in Sr₂Pd₂, Pd₂ at 1.4 Å, Sr₂Pd₂ at 2.8 Å"], "other_endings": ["with SrPd₂ ending in Pd, Sr₂Pd₂ at 1.4 Å, Pd₂ at 2.8 Å (the cut goes through a plane of Pd₂, and leaves it partly filled, with Pd), the search's own cells rank 0.08 J/m² behind in the same DFT, and that pair was taken no further", "with SrPd₂ ending in Pd₂, Sr₂Pd₂ at 1.4 Å, Pd₂ at 2.8 Å, the search's own cells rank 0.15 J/m² behind in the same DFT, and that pair was taken no further"], "bonding": "shortest distance across 2.72 Å (Pd–Hg, the film's atom first); contacts within 1.17 times their covalent radii and 0.7 Å of both atoms' shortest: Pd–Hg 6.1 per nm² at 2.72–2.87 Å, Pd–Po 6.1 per nm² at 2.78–3.04 Å, Sr–Po 11.0 per nm² at 3.24–3.51 Å, Sr–Hg 4.9 per nm² at 3.36–3.79 Å", "structure": {"cell_A": [[4.4, 6.222, 0.0], [-8.8, 6.222, 0.0], [0.0, 0.0, 40.32]], "symbols": "Hg Po Hg Po Hg Po Hg Po Hg Po Hg Po Hg Po Hg Po Hg Po Hg Po Hg Po Hg Po Hg Po Hg Po Hg Po Hg Po Hg Po Hg Po Pd Pd Sr Sr Pd Pd Pd Pd Sr Sr Pd Pd Pd Pd Sr Sr Pd Pd Pd Pd Sr Sr Pd Pd Pd Pd Sr Sr Pd Pd Pd Pd Sr Sr Pd Pd Pd Pd Sr Sr Pd Pd Pd Pd Sr Sr Pd Pd Pd Pd Sr Sr Pd Pd Pd Pd Sr Sr Pd Pd", "substrate_atoms": 36, "positions_from_the_learned_potential_A": [[-2.22, 9.34, 7.02], [-2.23, 6.23, 6.96], [-4.42, 6.22, 9.05], [-4.42, 9.34, 9.28], [-2.21, 9.33, 11.37], [-2.19, 6.22, 11.36], [-4.42, 6.28, 13.53], [-4.25, 9.14, 13.71], [-2.07, 9.51, 16.01], [-1.66, 6.74, 16.54], [-4.46, 6.69, 16.99], [-5.07, 9.3, 18.87], [2.18, 3.12, 7.02], [-6.63, 6.23, 6.96], [4.38, 6.22, 9.05], [-0.02, 3.11, 9.28], [2.19, 3.11, 11.37], [-6.59, 6.22, 11.36], [4.32, 6.22, 13.39], [0.1, 3.08, 13.55], [-6.5, 9.43, 15.79], [-7.04, 6.09, 15.8], [2.26, 6.35, 18.5], [-0.23, 3.21, 17.87], [-2.22, 3.12, 7.02], [2.17, 6.23, 6.96], [-0.02, 6.22, 9.05], [-0.02, 9.34, 9.28], [-2.21, 3.11, 11.37], [2.21, 6.22, 11.36], [-0.12, 6.21, 13.47], [-4.24, 3.41, 13.8], [-2.17, 3.15, 15.75], [2.06, 6.25, 15.53], [-0.73, 6.15, 19.33], [-5.16, 4.24, 19.17], [-5.15, 4.47, 33.36], [-5.11, 9.19, 33.36], [-3.38, 6.96, 32.47], [-6.87, 6.69, 32.47], [-0.73, 8.38, 31.94], [-2.92, 9.94, 31.94], [-0.76, 6.0, 30.68], [-5.09, 4.55, 30.68], [-3.45, 11.54, 29.31], [-2.41, 8.34, 29.31], [-5.12, 6.83, 29.28], [-2.92, 5.27, 29.28], [-5.13, 4.49, 27.88], [-0.72, 6.05, 27.88], [-3.46, 6.85, 26.46], [-2.39, 3.7, 26.46], [-0.72, 8.38, 26.46], [-2.92, 9.94, 26.46], [-0.73, 6.04, 25.02], [-5.16, 4.5, 25.03], [0.93, 8.43, 23.65], [-2.41, 8.39, 23.64], [-5.07, 6.87, 23.67], [-2.95, 5.23, 23.66], [-5.1, 4.5, 22.2], [-0.88, 5.92, 22.18], [-3.71, 6.89, 20.73], [-2.35, 3.32, 20.5], [-0.81, 8.3, 20.99], [-2.98, 9.94, 20.75], [-0.75, 1.35, 33.36], [-0.71, 6.08, 33.36], [1.02, 3.85, 32.47], [-2.47, 3.58, 32.47], [3.67, 5.27, 31.94], [1.48, 6.83, 31.94], [-5.16, 9.11, 30.68], [-0.69, 1.44, 30.68], [0.95, 8.43, 29.31], [1.99, 5.22, 29.31], [-0.72, 3.72, 29.28], [1.48, 2.16, 29.28], [-0.73, 1.38, 27.88], [-5.12, 9.16, 27.88], [0.94, 3.74, 26.46], [-6.79, 6.81, 26.46], [3.68, 5.27, 26.46], [1.48, 6.82, 26.46], [-5.1, 9.19, 25.08], [-0.7, 1.39, 25.07], [-7.71, 5.48, 23.3], [2.06, 5.28, 23.73], [-0.74, 3.68, 23.63], [1.5, 2.21, 23.67], [-0.72, 1.36, 22.23], [-5.04, 9.24, 22.34], [1.11, 3.61, 20.92], [-7.61, 6.5, 19.02], [3.58, 5.28, 20.77], [1.39, 6.73, 21.05]], "relaxed_positions_A": [[-2.22, 9.34, 7.02], [-2.23, 6.23, 6.96], [-4.42, 6.22, 9.05], [-4.42, 9.34, 9.28], [-2.21, 9.33, 11.37], [-2.19, 6.22, 11.36], [-4.44, 6.29, 13.49], [-4.29, 9.14, 13.62], [-2.14, 9.47, 15.89], [-1.68, 6.73, 16.57], [-4.48, 6.69, 17.01], [-5.09, 9.3, 18.89], [2.18, 3.12, 7.02], [-6.63, 6.23, 6.96], [4.38, 6.22, 9.05], [-0.02, 3.11, 9.28], [2.19, 3.11, 11.37], [-6.59, 6.22, 11.36], [4.34, 6.26, 13.35], [0.03, 3.11, 13.52], [-6.54, 9.4, 15.71], [-7.05, 6.08, 15.86], [2.26, 6.37, 18.49], [-0.28, 3.26, 17.91], [-2.22, 3.12, 7.02], [2.17, 6.23, 6.96], [-0.02, 6.22, 9.05], [-0.02, 9.34, 9.28], [-2.21, 3.11, 11.37], [2.21, 6.22, 11.36], [-0.1, 6.2, 13.44], [-4.3, 3.43, 13.74], [-2.19, 3.1, 15.67], [2.09, 6.26, 15.55], [-0.73, 6.1, 19.34], [-5.18, 4.23, 19.19], [-5.17, 4.46, 33.39], [-5.13, 9.18, 33.39], [-3.4, 6.95, 32.5], [-6.89, 6.68, 32.51], [-0.74, 8.37, 31.97], [-2.94, 9.93, 31.97], [-0.78, 5.98, 30.71], [-5.11, 4.54, 30.71], [-3.47, 11.53, 29.35], [-2.43, 8.33, 29.35], [-5.14, 6.82, 29.31], [-2.94, 5.26, 29.31], [-5.15, 4.48, 27.91], [-0.74, 6.04, 27.91], [-3.48, 6.84, 26.49], [-2.41, 3.69, 26.49], [-0.74, 8.37, 26.49], [-2.94, 9.93, 26.49], [-0.75, 6.04, 25.05], [-5.18, 4.48, 25.06], [0.9, 8.42, 23.67], [-2.42, 8.38, 23.65], [-5.1, 6.85, 23.67], [-2.97, 5.23, 23.68], [-5.1, 4.49, 22.22], [-0.89, 5.9, 22.2], [-3.72, 6.9, 20.72], [-2.38, 3.32, 20.54], [-0.83, 8.28, 20.99], [-2.99, 9.95, 20.8], [-0.77, 1.34, 33.39], [-0.73, 6.07, 33.39], [1.0, 3.84, 32.5], [-2.49, 3.57, 32.51], [3.66, 5.26, 31.97], [1.46, 6.82, 31.97], [-5.18, 9.1, 30.71], [-0.71, 1.43, 30.71], [0.93, 8.42, 29.35], [1.97, 5.21, 29.35], [-0.74, 3.71, 29.31], [1.46, 2.15, 29.31], [-0.75, 1.37, 27.91], [-5.14, 9.15, 27.91], [0.92, 3.73, 26.49], [-6.81, 6.8, 26.49], [3.66, 5.26, 26.49], [1.46, 6.81, 26.49], [-5.12, 9.17, 25.1], [-0.73, 1.38, 25.09], [-7.74, 5.44, 23.34], [2.04, 5.26, 23.75], [-0.76, 3.68, 23.65], [1.48, 2.19, 23.7], [-0.74, 1.35, 22.27], [-5.08, 9.22, 22.35], [1.09, 3.61, 20.92], [-7.63, 6.5, 19.06], [3.56, 5.27, 20.79], [1.38, 6.72, 21.05]], "largest_force_eV_per_A": 0.017}, "notes_on_the_results": {"warnings": ["The joined cell has rearranged, moving an atom of Hg in HgPo by 2.2 Å and an atom of Sr in SrPd₂ by 1.9 Å, and another search could end elsewhere.", "The crystals have begun to react or mix, and the values include that. These atoms have lost at least half of their shortest bonds to their own crystal, and are bonded to the other: 1 Hg of HgPo (from Po to Pd), 1 Po of HgPo (from Hg to Pd) and 1 Sr of SrPd₂ (from Pd to Po).", "Alone, the slab of HgPo has rearranged, moving an atom of Po by 3.4 Å. Its bare levels are that slab's, and the work is measured against it.", "The method joins the film to the table's slab again only where under 0.5 J/m² of work is left, so this joined cell is the search's own, and may not be the lowest. A lower one would have a higher work, and could have another line-up and dipole.", "The comparison with measurements had each search's own bare slabs and joined cell, so it doesn't test a work that is found this way."]}, "run_times": ["structure search with the learned potential PET-MAD and D3 (96 atoms): 236 s on 16 vCPUs (AMD EPYC).", "r²SCAN+rVV10 relaxation of a slab in our DFT code, 4 runs (36 to 96 atoms): 150 to 1,405 s each on 16 vCPUs (AMD EPYC).", "r²SCAN+rVV10 single point of a slab in our DFT code, 6 runs (36 to 96 atoms): 237 to 2,346 s each on 16 vCPUs (AMD EPYC, Intel Xeon).", "r²SCAN+rVV10 relaxation of a slab in our DFT code, 3 runs (60 atoms): 49 to 60 s each on 16 vCPUs (AMD EPYC).", "r²SCAN+rVV10 single point of a slab in our DFT code (60 atoms): 83 s on 16 vCPUs (AMD EPYC).", "r²SCAN+rVV10 single point of the table's slab in our DFT code (36 atoms): 223 s on 16 vCPUs (Intel Xeon)."]}